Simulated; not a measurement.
{"formula": "ZrAl2", "space_group": "P6_3/mmc", "property": "relaxed structure and ground state", "method": {"name": "OFR2", "program": "VASP 6.6.1", "in_general": "The crystal is relaxed with density functional theory in VASP, a plane-wave PAW code, using OFR2, a meta-GGA functional that takes the density's Laplacian in place of the orbitals' kinetic energy, with spin. DFT starts from a learned potential's guess (PET-MAD or PET-OMat) where that lies near the starting structure, and from the starting structure too where the guess goes far. A few collinear magnetic orders are tried wherever a moment survives, and the relaxation keeps the starting symmetry unless such an order lowers it. All this is at 0 K, for perfectly ordered crystals, without zero-point energy, spin–orbit coupling, a Hubbard U or long-range dispersion forces. VASP gives the energies, forces and stresses, and our own optimiser moves the atoms and the cell, with the stress corrected for the finite cutoff. In our tests 14 of 17 magnets with up to four atoms gave a result, for 4 to 38 core-hours each, and most larger ones hadn't after three hours on 16 CPUs. Its stress missed its energy's slope by enough to move the volumes of elemental H, Mn and Fe by 4 to 5%, and its forces on Zr were noisy by up to 0.08 eV/Å. Two elements that it doesn't take here converged in it to energies that seem too low by over 0.1 eV per atom, and a compound could do the same.", "caveats": ["In our tests this functional took one or more elements, which it isn't run on, to energies that seem too low by over 0.1 eV per atom. A compound could do the same."]}, "structure": {"cell": {"a": 5.263, "c": 8.701}, "sites": [["Zr", "4f", "1/3", "2/3", 0.064], ["Al", "2a", 0, 0, 0], ["Al", "6h", 0.8292, 0.6584, 0.25]], "relaxed_in": "OFR2", "starting_structure": "a calculated one from the Materials Project", "before_relaxation": {"space_group": "P6_3/mmc", "cell": {"a": 5.276, "c": 8.739}, "sites": [["Zr", "4f", "1/3", "2/3", 0.0651], ["Al", "2a", 0, 0, 0], ["Al", "6h", 0.8293, 0.6586, 0.25]]}}, "values": {"volume_Å3_per_atom": 17.39, "density_g_per_cm3": 4.62, "formation_energy_eV_per_atom": -0.585, "band_gap_eV": 0.0, "magnetic_order": "none"}, "notes_on_the_results": {"notes": ["Relaxed ZrAl₂: space group P6_3/mmc, 12 atoms in the primitive cell, 17.39 Å³ per atom, 4.62 g/cm³", "Neighbours: Zr has 12 Al (9 at 3.09 and 3 at 3.11 Å) and 4 Zr at 3.24 Å. Al1 has 6 Al at 2.67 Å and 6 Zr at 3.09 Å [icosahedron]. Al2 has 6 Al (2 at 2.57, 2 at 2.67 and 2 at 2.70 Å) and 6 Zr (4 at 3.09 and 2 at 3.11 Å) [icosahedron].", "Formation energy: −0.585 eV per atom, from hcp Zr (space group P6_3/mmc) and fcc Al (space group Fm-3m).", "Magnetism: no moments survive from a start with parallel spins.", "Band gap (OFR2): none, so it is a metal. The density of states at the Fermi level, averaged over about 0.1 eV, is 0.31 per eV per atom."]}, "run_times": {"this_calculation": ["VASP, OFR2 single point, 2 runs (12 atoms): 33 min (48 k-points, spin-polarised, light settings) and 33 min (320 k-points) on 4 vCPUs (Intel Xeon).", "The learned potential PET-OMat, finite-difference Hessian to precondition DFT's relaxation, 2 runs (12 atoms): 8 to 9 s each on 4 vCPUs (AMD EPYC).", "VASP, OFR2 relaxation, 2 runs (12 atoms): 22 min (320 k-points, 4 steps) and 53 min (144 k-points, 14 steps) on 16 vCPUs.", "VASP, OFR2 single point, with its SCF unconverged, 2 runs (12 atoms, 144 k-points, spin-polarised, light settings): 1.7 h each on 4 vCPUs (AMD EPYC).", "VASP, check of an input that wasn't run, unfinished: 2 s on 4 vCPUs (AMD EPYC).", "VASP, OFR2 single point with band energies (12 atoms, 320 k-points, bands at 64 k-points): 15 min on 16 vCPUs (AMD EPYC).", "Together these used 42 vCPU-hours."]}}